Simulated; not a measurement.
{"formula": "Ba6Pt2Br3Cl", "space_group": "C2/m", "property": "plasma frequency and Fermi velocity", "method": {"name": "r²SCAN+rVV10", "program": "The DFT code and BoltzTraP2 26.3.1", "known_error": "In our tests on 28 metals, its plasma frequencies missed the measured ones by 13% in the median and were mostly too high, most of all in the magnets Fe and FeSn, at 1.7 and 2.6 times the measured."}, "notes": ["BoltzTraP2 interpolated the bands from 1102 irreducible k-points. The sums over the Fermi surface are at 300 K, without spin–orbit coupling. The plasma frequency is Drude's, unscreened. All electrons are taken to have one mean free path λ, which isn't calculated. Correlations that make electrons heavier are left out."], "values": {"plasma_frequency_eV": 1.73, "rms_fermi_velocity_1e5_m_per_s": 3.15, "resistivity_times_mean_free_path_1e-16_ohm_m2": 55.5, "lowest_plasma_frequency_eV": 0.66, "highest_plasma_frequency_eV": 2.58, "resistivity_times_mean_free_path_along_best_axis_1e-16_ohm_m2": 24.6, "resistivity_times_mean_free_path_along_worst_axis_1e-16_ohm_m2": 303}, "structure": {"cell": {"a": 20.611, "b": 4.492, "c": 9.675, "beta": 107.36}, "sites": [["Ba", "4i", 0.1701, 0, 0.6144], ["Ba", "4i", 0.176, 0, 0.0634], ["Ba", "4i", 0.4852, 0, 0.2479], ["Pt", "4i", 0.3339, 0, 0.1704], ["Br", "2a", 0, 0, 0], ["Br", "4i", 0.3438, 0, 0.6645], ["Cl", "2c", 0, 0, 0.5]], "relaxed_in": "r²SCAN+rVV10", "starting_structure": "a calculated one from the Alexandria database"}, "ground_state": {"method": "r²SCAN+rVV10", "program": "dft", "energy_above_hull_meV_per_atom": 33, "magnetic_order": "none"}, "notes_on_the_results": {"notes": ["The plasma frequency is 2.58 eV along b, 1.36 along c and 0.66 normal to the bc plane, with a root mean square of 1.73. On their own k-mesh, these sums have 0.41 states per eV and atom at the Fermi level.", "The resistivity times λ is 24.6 × 10⁻¹⁶ Ω m² along b, 98.5 at 3° from c and 303 at 3° from the normal to the bc plane, with a harmonic mean of 55.5."]}, "run_times": {"this_property": ["r²SCAN+rVV10 single point with band energies, 7 runs (12 atoms, 108 k-points): from 8 s (bands at 60 k-points) to 40 s (bands at 396 k-points) on 16 vCPUs, summing to 2.7 min.", "BoltzTraP2, band interpolation and Boltzmann transport, 4 runs (12 atoms, 5 bands): from 3 s (60 irreducible k-points) to 8 s (1,102 irreducible k-points) on 4 vCPUs (AMD EPYC), summing to 18 s.", "Together these used 44 vCPU-minutes."]}}